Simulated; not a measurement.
{"formula": "Cs3Bi2Cl9", "space_group": "P-3m1", "property": "lattice thermal conductivity", "of": {"temperature_K": 300}, "method": {"name": "the phonons' Boltzmann equation by relaxation times, with three-phonon and isotope scattering, and wave-like tunnelling between branches, on forces from r²SCAN+rVV10", "program": "The DFT code and phono3py 4.13, with our own scripts for the force constants", "known_error": "In our tests near 300 K, some in PBEsol, crystals that were too anharmonic for this method or had imaginary modes came out at 0.3 to 4 times the measured value."}, "notes": ["The crystal is taken as perfectly ordered, and any mixing of its elements on one kind of site, as in a solid solution, would usually lower the conductivity, and greatly if their masses differ widely.", "An element's sites are numbered in the order in which the structure lists them.", "The vibrations are calculated without spin–orbit coupling, which can shift them with such heavy atoms.", "The remaining notes are on the crystal's structure and ground state.", "Without spin–orbit coupling, the gap in r²SCAN+rVV10 of a compound of Pb, Bi or Po can be far wider than the real one, as it is in PbTe and Bi₂Te₃.", "With spin–orbit coupling a gap in r²SCAN+rVV10 is usually too narrow, so it needn't be nearer the real one than the gap without."], "caution": "Some of these results are doubtful; see the notes after them.", "values": {"conductivity_W_per_m_K": null}, "structure": {"cell": {"a": 7.546, "c": 9.373}, "sites": [["Cs", "1a", 0, 0, 0], ["Cs", "2d", "1/3", "2/3", 0.339], ["Bi", "2d", "1/3", "2/3", 0.8084], ["Cl", "3e", 0.5, 0, 0], ["Cl", "6i", 0.1663, 0.8337, 0.661]], "relaxed_in": "r²SCAN+rVV10", "starting_structure": "a calculated one from the Materials Project"}, "ground_state": {"method": "r²SCAN+rVV10", "program": "dft", "energy_above_hull_meV_per_atom": 0, "magnetic_order": "none"}, "notes_on_the_results": {"notes": ["The conductivity isn't settled, since the fitted force constants give imaginary phonons, among them one of 4i cm⁻¹ at A (in the Brillouin zone of P-3m1), with 84% of its kinetic energy on Cl (62% on Cl1 and 21% on Cl2) and 11% on Cs, which may be the fit's error or a real instability.", "With the imaginary modes simply left out, phono3py gives 0.21 W/(m K) at 300 K, as a mean over directions, with principal values from 0.21 to 0.22. That is by relaxation times and tunnelling, and without four-phonon scattering. It may be far off, and counts as no value. In our test in DFT, five real crystals with modes of up to 110i cm⁻¹ came out at 0.3 to 1.9 times their measured conductivities.", "Its harmonic spectrum, by frozen waves, leaves it unsettled whether any mode is imaginary. The lowest came out at 4i cm⁻¹ at A.", "The remaining notes are on the crystal's structure and ground state.", "The crystal's relaxation began in space group P321 with 14 atoms in the primitive cell, and ended within 0.03 Å of the higher symmetry of space group P-3m1."]}, "run_times": {"this_property": ["Drawing of randomly displaced supercells: 1 s on 4 vCPUs (Intel Xeon).", "r²SCAN+rVV10 single point, 74 runs: from 7 s (56 atoms, 2 k-points) to 30 s (70 atoms, 6 k-points) on 16 vCPUs (AMD EPYC), summing to 14 min.", "r²SCAN+rVV10 single point, 16 runs: from 11 s (42 atoms, 1 k-point) to 22 s (56 atoms, 1 k-point) on 4 vCPUs (AMD EPYC), summing to 4.3 min.", "r²SCAN DFPT permittivity and Born charges with their ground state (14 atoms, 18 k-points, further k-points of its own for the field's response): 18 s on 16 vCPUs (AMD EPYC).", "phono3py, harmonic phonons, after a fit of force constants to given forces (14 atoms, 567 q-points): 37 s on 16 vCPUs (AMD EPYC).", "phono3py, phonon Boltzmann transport by relaxation times with three-phonon scattering, after a fit of force constants to given forces (14 atoms, 567 q-points): 2.0 min on 16 vCPUs (AMD EPYC).", "Together these used 4.8 vCPU-hours."]}}